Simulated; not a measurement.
{"material": "ZrO2 with Gd on 6.25% of the cation sites and compensating vacancies on 1.56% of the O sites, as a (111) film at -1% biaxial strain", "wanted": "its permittivity, stiffness and piezoelectric constants", "series": ["Fluorite oxides with 2 Gd on cation sites and 1 anion vacancy, in a cell of 32 formula units, as a (111) film at -1% strain: the host changes", "ZrO2 with 2 X on cation sites and 1 anion vacancy, in a cell of 32 formula units, as a (111) film at -1% strain: the element X changes", "ZrO2 with 2 Gd on cation sites and 1 anion vacancy, in a cell of 32 formula units, as a (111) film: the strain changes"], "method": "Plane-wave PAW DFT in our DFT code, at 0 K, in a neutral periodic cell of 32 formula units, Zr30Gd2O63, with a smooth cutoff centred at 570 eV (510 in HSE06). Structures were searched with the learned potential PET-MAD, and relaxed on the forces of r²SCAN+rVV10. The cations are in one fixed quasi-random arrangement. Vacancies and guest anions are on the lowest sites that a search of each stress-free phase found. The search for the tetragonal phase leans against forms in which Hf and Zr lose their eighth bond, so such a form can lie lower. The film is a bulk cell with no surfaces, whose plane is held at this strain from the same composition's stress-free polar phase (positive is tensile). It can stretch and shear out of that plane. The other phases are clamped to that plane, each in the lowest of the orientations that fit it best. One that wasn't found may last in an orientation that fits less well. The 4f shell of Gd is held in the core. Values in r²SCAN, PBEsol and LDA are each relaxed again in that functional, on its own lattice. Gaps are between the last filled and the first empty level on four k-points that include Γ, after a search for lower electronic states, and HSE06's are on the r²SCAN+rVV10 structures. Optical permittivities and Born charges are by perturbation theory, on k-points that our DFT code refines. The ions' harmonic response, the stiffness and the Berry phases are by finite differences on the k-point (¼, ¼, ¼).", "definitions": "Permittivities are relative and at fixed strain, stiffnesses are at fixed field, and piezoelectric constants are the proper ones. All are those of one domain, with no part from moving walls, hopping defects or a change of phase. Axes 1, 2 and 3 are x, y and z, which lie along or near each cell's a, b and c. In the polar phase a is the long axis, and c points along the polarisation as counted from the fluorite structure. The tetragonal phase has a cell like the fluorite's, and its fourfold axis is that of its largest shift, which is usually a. d33f is along the normal of the film, with the plane across it clamped. A mean is a third of the trace. Stiffnesses are the slopes of the stress in the strained state, and C13 is that of σ3. The effective polar frequency is that at which one vibration with all the Born charges' strength would give the ions' part of the permittivity. The shifts are means along axis 3, for a field or a strain along it, and linearity is tested only there. Coordinations are Hoppe's effective ones.", "known_errors": ["Mean errors of r²SCAN+rVV10 against measurements at room temperature, with marks that were set beforehand: monoclinic and polar fluorites' static permittivity, 17% on 4 values (mark 25%); bulk yttria-stabilised zirconia's static permittivity, 21% on 4 values (mark 20%) and 44% on 1 change with doping, which misses; doped tetragonal and cubic films' static permittivity, 41% on 6 values (mark 25%), which misses; yttria-stabilised zirconia's optical permittivity, 9% on 1 value (mark 10%).", "For HfO2 and its alloys alone, the sizes were off by these amounts: static permittivity −31 to +145% (8 values).", "For ZrO2 and its alloys alone, the sizes were off by these amounts: static permittivity −11 to +27% (6 values); optical permittivity +9% (1 value).", "Laboratories differ by up to about half on these permittivities. Stiffnesses, piezoelectric constants, strained films and uncompensated vacancies weren't checked against measurements.", "Against denser k-meshes, in one or two doped cells, the semilocal permittivities, stiffnesses and e33 moved by 0.2% at most, and the shears' e by under 2%, but the one k-point splits tetragonal HfO2's two equal principal values by up to 6%.", "In 16 polar cells VASP, along our DFT code's patterns of shifts, differed on average by 2.9% in the ions' part of ε33, 3.7% in e33 and 0.6% in C33.", "In 3 doped hafnias, the standard deviation between two or three quasi-random arrangements was 0 to 2% in the monoclinic phase's mean static permittivity, 1 to 5% in the polar one's, 18 to 39% in the tetragonal one's and 7 to 43% in e33.", "In 5 doped zirconias, the standard deviation between two or three quasi-random arrangements was 0 to 1% in the monoclinic phase's mean static permittivity, 1 to 10% in the polar one's, 2 to 7% in the tetragonal one's and 3 to 32% in e33."], "doubts": ["Some of these results are doubtful; see the notes after them."], "phases": {"polar orthorhombic (Pca2₁)": {"mean_static_permittivity": {"r²SCAN+rVV10": 26.7, "r²SCAN": 27.0, "PBEsol": 27.7, "LDA": 38.8}, "static_permittivity_normal_to_the_film": {"r²SCAN+rVV10": 25.8, "r²SCAN": 26.4, "PBEsol": 26.9, "LDA": 34.8}, "static_permittivity_11_22_33": {"r²SCAN+rVV10": [20.8, 26.5, 32.8], "r²SCAN": [21.3, 27.4, 32.4], "PBEsol": [22.0, 28.3, 32.7], "LDA": [21.8, 31.1, 63.5]}, "mean_optical_permittivity": {"r²SCAN+rVV10": 4.98, "r²SCAN": 4.96, "PBEsol": 5.43, "LDA": 5.42}, "e33_C_per_m2": {"r²SCAN+rVV10": -1.35, "r²SCAN": -1.07, "PBEsol": -1.23, "LDA": 0.66}, "e31_C_per_m2": {"r²SCAN+rVV10": -0.22, "r²SCAN": -0.57, "PBEsol": -0.2, "LDA": 5.59}, "e32_C_per_m2": {"r²SCAN+rVV10": -1.72, "r²SCAN": -1.61, "PBEsol": -1.54, "LDA": -1.04}, "e15_C_per_m2": {"r²SCAN+rVV10": 0.02, "r²SCAN": -0.03, "PBEsol": 0.01, "LDA": 0.32}, "e24_C_per_m2": {"r²SCAN+rVV10": 0.94, "r²SCAN": 0.93, "PBEsol": 0.97, "LDA": 1.61}, "d33f_pm_per_V": {"r²SCAN+rVV10": -2.07, "r²SCAN": -2.11, "PBEsol": -1.83, "LDA": 1.01}, "C11_C22_C33_GPa": {"r²SCAN+rVV10": [367, 386, 390], "r²SCAN": [355, 385, 392], "PBEsol": [356, 373, 378], "LDA": [279, 429, 416]}, "C23_C13_C12_GPa": {"r²SCAN+rVV10": [138, 128, 161], "r²SCAN": [137, 120, 151], "PBEsol": [137, 128, 158], "LDA": [155, 111, 165]}, "C44_C55_C66_GPa": {"r²SCAN+rVV10": [74, 79, 114], "r²SCAN": [73, 75, 110], "PBEsol": [70, 75, 109], "LDA": [56, 67, 102]}, "gap_eV": {"r²SCAN+rVV10": 3.97, "r²SCAN": 4.01, "PBEsol": 3.51, "LDA": 3.71, "HSE06": 5.06}, "lattice_constants_A": {"r²SCAN+rVV10": [5.25, 5.068, 5.124], "r²SCAN": [5.264, 5.08, 5.138], "PBEsol": [5.235, 5.057, 5.112], "LDA": [5.167, 5.038, 5.077]}, "what_explains_them_in_r²SCAN+rVV10": {"angles_deg": [89.1, 89.2, 89.4], "volume_per_cation_site_A3": 34.08, "density_g_per_cm3": 6.181, "by_element": {"Gd": {"coordination": 7.0, "bond_A": 2.32, "bader_charge_e": 2.21, "mean_born_charge_e": 4.06, "shift_against_O_pm_per_MV_per_cm": 1.41, "shift_against_O_pm_per_percent_of_strain": -1.51}, "Zr": {"coordination": 6.6, "bond_A": 2.137, "bader_charge_e": 2.68, "mean_born_charge_e": 5.35, "shift_against_O_pm_per_MV_per_cm": 1.24, "shift_against_O_pm_per_percent_of_strain": -1.02}, "O": {"coordination": 3.4, "bond_A": 2.143, "bader_charge_e": -1.35, "mean_born_charge_e": -2.68}}, "mean_stress_in_the_plane_GPa": -3.1, "anions'_mean_polar_shift_A": 0.262, "vacancies'_and_guest_anions'_sites": [{"what": "anion vacancy", "bonded_sites": ["Zr", "Zr", "Zr"], "nearest_dopant_A": 4.4}], "effective_polar_frequency_per_cm": 289, "ions'_part_of_the_permittivity_33": {"linear": 27.8, "between fields of ±1 MV/cm": 28.4}, "with_the_ions_clamped": {"e33_C_per_m2": 0.61, "C33_GPa": 431}, "ions'_part_of_e33_C_per_m2": {"linear": -1.96, "between strains of ±0.5%": -1.96}}}, "tetragonal (P4₂/nmc)": {"orientation": "It has its fourfold axis at about 55° to the film's normal.", "mean_static_permittivity": {"r²SCAN+rVV10": 42.1, "r²SCAN": 50.3, "PBEsol": 44.6, "LDA": 35.8}, "static_permittivity_normal_to_the_film": {"r²SCAN+rVV10": 49.1, "r²SCAN": 62.6, "PBEsol": 51.3, "LDA": 37.8}, "static_permittivity's_principal_values": {"r²SCAN+rVV10": [21.1, 42.7, 62.6], "r²SCAN": [20.9, 48.0, 82.1], "PBEsol": [22.9, 45.1, 65.7], "LDA": [23.9, 37.1, 46.4]}, "mean_optical_permittivity": {"r²SCAN+rVV10": 5.05, "r²SCAN": 5.02, "PBEsol": 5.52, "LDA": 5.53}, "gap_eV": {"r²SCAN+rVV10": 4.53, "r²SCAN": 4.55, "PBEsol": 3.96, "LDA": 3.92, "HSE06": 5.65}, "lattice_constants_A": {"r²SCAN+rVV10": [5.192, 5.087, 5.1], "r²SCAN": [5.217, 5.099, 5.111], "PBEsol": [5.17, 5.074, 5.087], "LDA": [5.109, 5.036, 5.051]}, "share_of_Hf_and_Zr_with_eight_bonds_of_those_that_vacancies_allow": {"r²SCAN+rVV10": 0.99, "r²SCAN": 0.99, "PBEsol": 0.99, "LDA": 0.99}, "what_explains_them_in_r²SCAN+rVV10": {"angles_deg": [89.1, 90.1, 89.8], "volume_per_cation_site_A3": 33.67, "density_g_per_cm3": 6.256, "by_element": {"Gd": {"coordination": 7.8, "bond_A": 2.339, "bader_charge_e": 2.22, "mean_born_charge_e": 4.07, "shift_against_O_pm_per_MV_per_cm": 1.59}, "Zr": {"coordination": 6.8, "bond_A": 2.156, "bader_charge_e": 2.69, "mean_born_charge_e": 5.43, "shift_against_O_pm_per_MV_per_cm": 1.89}, "O": {"coordination": 3.4, "bond_A": 2.165, "bader_charge_e": -1.35, "mean_born_charge_e": -2.72}}, "mean_stress_in_the_plane_GPa": -1.5, "anions'_mean_tetragonal_shift_along_a_b_c_A": [0.22, 0.0, 0.05], "vacancies'_and_guest_anions'_sites": [{"what": "anion vacancy", "bonded_sites": ["Zr", "Zr", "Zr", "Zr"], "nearest_dopant_A": 4.0}], "effective_polar_frequency_per_cm": 223, "ions'_part_of_the_permittivity_33": {"linear": 47.6, "between fields of ±1 MV/cm": 47.8}}}, "monoclinic (P2₁/c)": {"not_found": "It relaxed to a structure nearer to the tetragonal phase. It ended 0.15 Å rms from the pure tetragonal phase, with 0 atoms over 0.7 Å from its sites, and 13% of the way to the polar phase."}}, "changes": {"from": "ZrO2 with Gd on 6.25% of the cation sites and compensating vacancies on 1.56% of the O sites, as a (111) film at 0% biaxial strain", "the polar phase's static permittivity normal to the film": {"r²SCAN+rVV10": -0.1, "r²SCAN": -0.1, "PBEsol": -0.1, "LDA": 8.0, "methods_agree_on_the_sign": "too close to tell"}, "the polar phase's e33, in C/m²": {"r²SCAN+rVV10": -0.27, "r²SCAN": -0.19, "PBEsol": -0.24, "LDA": 1.74, "methods_agree_on_the_sign": "no"}, "the polar phase's d33 with its plane clamped, in pm/V": {"r²SCAN+rVV10": -0.95, "r²SCAN": -0.89, "PBEsol": -0.91, "LDA": 1.04, "methods_agree_on_the_sign": "no"}, "the tetragonal phase's static permittivity normal to the film, with its fourfold axis at about 55° to the film's normal": {"r²SCAN+rVV10": 9.7, "r²SCAN": 19.4, "PBEsol": 10.1, "LDA": 3.3, "methods_agree_on_the_sign": "yes"}}, "r²SCAN+rVV10_structure_of_the_polar_phase": {"cell_A": [[10.499, 0.062, 0.102], [0.051, 10.136, 0.102], [0.051, 0.062, 10.248]], "fractional_positions": {"Gd": "0.9938 0.9936 0.9882; 0.7627 0.4934 0.7493", "Zr": "0.9832 0.9954 0.4961; 0.9993 0.7623 0.7389; 0.0141 0.7588 0.2473; 0.9877 0.4927 0.0030; 0.9858 0.4901 0.4978; 0.0139 0.2576 0.7484; 0.0153 0.2604 0.2498; 0.7594 0.9937 0.7450; 0.7674 0.9917 0.2468; 0.7315 0.7619 0.0035; 0.7322 0.7602 0.4980; 0.7651 0.4923 0.2482; 0.7358 0.2608 0.0022; 0.7331 0.2574 0.4959; 0.4858 0.9969 0.0021; 0.4830 0.9902 0.5026; 0.5131 0.7604 0.7577; 0.5162 0.7585 0.2551; 0.4856 0.4948 0.0018; 0.4884 0.4914 0.5003; 0.5180 0.2537 0.7527; 0.5157 0.2582 0.2504; 0.2633 0.9858 0.7507; 0.2657 0.9918 0.2539; 0.2469 0.7615 0.0150; 0.2331 0.7572 0.5014; 0.2715 0.4731 0.7409; 0.2657 0.4912 0.2557; 0.2340 0.2607 0.0050; 0.2338 0.2525 0.4964", "O": "0.8557 0.8517 0.8651; 0.8779 0.8578 0.6167; 0.8664 0.8553 0.3721; 0.8806 0.8494 0.1248; 0.9516 0.5941 0.8270; 0.8307 0.6012 0.5628; 0.9355 0.5888 0.3154; 0.8185 0.5909 0.0678; 0.8776 0.3457 0.8796; 0.8880 0.3510 0.6175; 0.8648 0.3589 0.3739; 0.8833 0.3586 0.1271; 0.9309 0.0834 0.7912; 0.8102 0.0864 0.5594; 0.9332 0.0909 0.3173; 0.8137 0.0942 0.0722; 0.6131 0.8995 0.8753; 0.6281 0.8885 0.6267; 0.6149 0.8940 0.3759; 0.6324 0.8957 0.1264; 0.6588 0.6581 0.8427; 0.5728 0.6494 0.5856; 0.6819 0.6580 0.3263; 0.5664 0.6573 0.0825; 0.6075 0.3888 0.8782; 0.6287 0.3840 0.6184; 0.6154 0.3937 0.3709; 0.6343 0.3958 0.1245; 0.6842 0.1604 0.8227; 0.5658 0.1518 0.5739; 0.6818 0.1596 0.3182; 0.5648 0.1621 0.0714; 0.3679 0.8612 0.8816; 0.3790 0.8511 0.6275; 0.3654 0.8558 0.3777; 0.3878 0.8585 0.1290; 0.3915 0.6069 0.8348; 0.3218 0.5889 0.5747; 0.4320 0.5926 0.3281; 0.3215 0.5933 0.0843; 0.3687 0.3519 0.8721; 0.3827 0.3516 0.6252; 0.3675 0.3553 0.3760; 0.3852 0.3584 0.1241; 0.4283 0.0895 0.8197; 0.3146 0.0872 0.5751; 0.4314 0.0914 0.3251; 0.3176 0.0924 0.0756; 0.1291 0.8449 0.8633; 0.1287 0.8944 0.6212; 0.1147 0.8911 0.3738; 0.1433 0.8900 0.1281; 0.0799 0.6473 0.5900; 0.1804 0.6558 0.3300; 0.0759 0.6580 0.0689; 0.1256 0.3992 0.8723; 0.1355 0.3856 0.6224; 0.1168 0.3914 0.3744; 0.1369 0.4000 0.1267; 0.1713 0.1429 0.8354; 0.0662 0.1582 0.5665; 0.1827 0.1576 0.3233; 0.0708 0.1722 0.0782"}}, "notes_on_the_results": {"doubts": ["In LDA the polar cell lies 28% of the way from the pure phase to the tetragonal phase, so its piezoelectric constants can be far from an undistorted one's.", "The methods disagree widely on the polar phase's e33, in C/m²: from -1.35 to 0.66."]}, "run_times": ["one phase's search with PET-MAD, and its r²SCAN+rVV10 relaxations in our DFT code, 3 runs (95 atoms): 786 to 901 s each on 4 vCPUs (AMD EPYC).", "one phase's search with PET-MAD, and its r²SCAN+rVV10 relaxations in our DFT code, 3 runs (95 atoms): 979 to 1,128 s each on 8 vCPUs (AMD EPYC).", "one phase's r²SCAN+rVV10 relaxations in our DFT code as a clamped film, with starts and steps from PET-MAD, 3 runs (95 atoms): 208 to 455 s each on 8 vCPUs (AMD EPYC, Intel Xeon).", "r²SCAN+rVV10 relaxations and responses to fields and strains, for 2 phases, in our DFT code (95 atoms): 3,894 s on 16 vCPUs (Intel Xeon).", "the phases relaxed again in r²SCAN, in our DFT code, with steps from PET-MAD (95 atoms): 110 s on 8 vCPUs (AMD EPYC).", "r²SCAN relaxations and responses to fields and strains, for 2 phases, in our DFT code (95 atoms): 2,010 s on 16 vCPUs (Intel Xeon).", "the phases relaxed again in PBEsol, in our DFT code, with steps from PET-MAD (95 atoms): 82 s on 8 vCPUs (AMD EPYC).", "PBEsol relaxations and responses to fields and strains, for 2 phases, in our DFT code (95 atoms): 1,114 s on 16 vCPUs (Intel Xeon 6975P-C).", "the phases relaxed again in LDA, in our DFT code, with steps from PET-MAD (95 atoms): 220 s on 8 vCPUs (Intel Xeon).", "LDA relaxations and responses to fields and strains, for 2 phases, in our DFT code (95 atoms): 1,667 s on 16 vCPUs (Intel Xeon 6975P-C).", "HSE06 single points in our DFT code, with a search for lower electronic states (95 atoms): 794 s on 16 vCPUs (Intel Xeon)."]}